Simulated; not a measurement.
{"formula": "HfNbSb", "space_group": "Pmmn", "property": "relaxed structure and formation energy", "method": {"name": "r²SCAN", "program": "dft", "known_error": "On compounds other than oxides and halides in our tests, it missed measured formation enthalpies by 0.06 eV per atom and volumes by 1.6% on average. Its competing phases and elements may have used any of our builds. Put on one zero, their energies agreed within 0.13 meV per atom in nine of ten, but about one magnetic run in fifty ended in another state."}, "notes": ["A learned potential took the relaxation's first steps, and DFT finished it. No distortion of lower symmetry was looked for, except any that an order of spins or orbitals brings, so the crystal may be unstable against one.", "The values with spin–orbit coupling rest on a further run, with no atom moved. All the others leave it out.", "The hull is built from a list of measured and predicted phases of these elements, in the same method. Most of those were relaxed by a learned potential and then loosely by DFT, which in a few left the potential's cell as it was.", "In our tests the cohesive energies of 22 transition metals missed by 0.4 eV per atom on average, and a compound carries its elements' errors in proportion.", "The states at the Fermi level are averaged over about 0.1 eV.", "The formation energy is relative to hcp Hf, bcc Nb and rhombohedral Sb."], "values": {"formation_energy_eV_per_atom": -0.467, "energy_above_hull_meV_per_atom": 20, "cohesive_energy_eV_per_atom": 5.58, "band_gap_eV": 0.0, "states_at_fermi_level_per_eV_per_atom": 0.37, "unenhanced_sommerfeld_coefficient_mJ_per_K2_per_mol_of_atoms": 0.87, "density_g_per_cm3": 10.59, "volume_Å3_per_atom": 20.56, "magnetic_order": "none", "formation_energy_with_spin_orbit_eV_per_atom": -0.469, "band_gap_with_spin_orbit_eV": 0.0, "states_at_fermi_level_with_spin_orbit_per_eV_per_atom": 0.34, "dimensions_of_bonding": 3, "is_polar": false, "nearest_neighbours_Å": {"Nb–Sb": 2.84, "Hf–Sb": 2.87}, "neighbours": {"Hf": "5 Sb (1 at 2.87 and 4 at 2.93 Å), 4 Nb (2 at 3.15 and 2 at 3.52 Å) and 6 Hf (4 at 3.67 and 2 at 3.68 Å)", "Nb": "4 Sb (2 at 2.84 and 2 at 2.96 Å), 4 Nb at 2.88 Å and 4 Hf (2 at 3.15 and 2 at 3.52 Å)", "Sb": "4 Nb (2 at 2.84 and 2 at 2.96 Å) and 5 Hf (1 at 2.87 and 4 at 2.93 Å)"}, "shortest_distances_of_other_pairs_Å": {"Sb–Sb": 3.68}, "lowest_mixture_of_other_formulas": [{"formula": "Hf5Sb3", "space_group": "I4/mcm", "share_of_atoms": 0.444, "formation_energy_eV_per_atom": -0.557, "structure_is_by_analogy": true}, {"formula": "Nb3Sb", "space_group": "Pm-3n", "share_of_atoms": 0.444, "formation_energy_eV_per_atom": -0.364, "structure_is_from": "the Materials Project"}, {"formula": "HfSb", "space_group": "Cmcm", "share_of_atoms": 0.111, "formation_energy_eV_per_atom": -0.624, "structure_is_from": "the Materials Project"}], "energy_above_that_mixture_meV_per_atom": 11}, "structure": {"origin_choice": 2, "cell": {"a": 3.68, "b": 4.412, "c": 7.596}, "sites": [["Hf", "2a", 0.25, 0.25, 0.1507], ["Nb", "2b", 0.25, 0.75, 0.5122], ["Sb", "2a", 0.25, 0.25, 0.7725]], "relaxed_in": "r²SCAN", "before_relaxation": {"source": "a calculated one from the Alexandria database", "space_group": "Pmmn", "origin_choice": 2, "cell": {"a": 3.672, "b": 4.452, "c": 7.622}, "sites": [["Hf", "2a", 0.25, 0.25, 0.1519], ["Nb", "2b", 0.25, 0.75, 0.513], ["Sb", "2a", 0.25, 0.25, 0.7735]]}}, "notes_on_the_results": {"notes": ["The crystal lies 20 meV per atom above another structure of this formula, one built by analogy with a form of HfNbP, in space group Pnma. That structure has a formation energy of −0.487 eV per atom and 20.6 Å³ per atom, and is listed with 12 atoms in its primitive cell. On its own mesh of k-points, that structure's gap is zero in r²SCAN.", "No lower state came from starting with parallel or opposed spins."]}, "run_times": {"relaxation_and_ground_state": ["The learned potential PET-MAD, first guess at the structure, which DFT may not use (6 atoms): 11 s on 4 vCPUs (Intel Xeon).", "r²SCAN single point, 11 runs: from 11 s (6 atoms, 252 k-points, light settings) to 57 s (12 atoms, 140 k-points, spin-polarised, light settings) on 4 vCPUs (Intel Xeon), summing to 4.4 min.", "r²SCAN single point, 3 runs (12 atoms, spin-polarised, light settings): from 11 s (128 k-points) to 19 s (126 k-points) on 16 vCPUs, summing to 44 s.", "r²SCAN relaxation (6 atoms, 320 k-points, 6 steps): 32 s on 4 vCPUs (Intel Xeon).", "r²SCAN single point with band energies (6 atoms, 378 k-points, bands at 308 k-points): 4 s on 16 vCPUs (AMD EPYC).", "r²SCAN single point with density of states (6 atoms, 160 k-points, 1,280-point k-mesh for the density of states): 44 s on 4 vCPUs (Intel Xeon).", "r²SCAN+SOC single point with density of states (6 atoms, 160 k-points, 1,280-point k-mesh for the density of states): 12 s on 16 vCPUs (AMD EPYC).", "Together these used 40 vCPU-minutes."]}}